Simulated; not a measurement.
{"material": "amorphous Hf₀.₆Ga₀.₄O₁.₈ on Si", "family": "amorphous insulators on silicon, germanium and other cubic channels", "design": {"channel": "Si", "host": "Hf", "guest": "Ga", "share": 0.4, "nitrogen": 0}, "what": "band alignment of amorphous Hf₀.₆Ga₀.₄O₁.₈ and Si(001), as the mean of 10 stacks", "method": "A stack is periodic, with two abrupt interfaces on Si(001), and has no native oxide, interlayer, hydrogen or fixed charge. The insulator has just enough extra anions to take the electrons of the faces' cut bonds. The insulator was melted and quenched between the faces by the learned potential PET-MAD, with every mass set to 25 u, under restraints that keep the channel whole, its back bonds free of anions, the anions apart and the film unpolarised. Then r²SCAN relaxed it for up to about eight steps at one k-point, with the channel's inner planes held, and lined up the two sides by the potentials at their atoms. The insulator's edges are medians over 6 cells of the glass alone, which PET-MAD quenched and r²SCAN relaxed. They are from PBE0 with 1/ε∞ of exact exchange, in one snapshot of PET-MAD's zero-point and 300 K vibrations. The channel's edges are HSE06's at r²SCAN's lattice, with the valence edge raised as spin–orbit coupling raises r²SCAN's. The code is our DFT code, but for the channel's lattice and spin–orbit shift and the glass's ε∞, which are VASP's. The optical permittivity is from r²SCAN in VASP.", "check_against_measurements": {"summary": "This method failed its check, against internal photoemission from one group on 12 channels and photoemission from seven groups on silicon. Between channels, a change in the insulator's conduction edge over the channel's valence edge was 0.68 eV off (root mean square), where 0.5 was allowed and predicting no change gives 0.70. A change of insulator was 0.69 eV off for electrons, against 0.64, and 0.87 for holes, against 0.92. Without silica, both were about twice as far off as predicting no change. Against internal photoemission, the conduction edges of insulators other than silica lay 0.5 eV too low on silicon, on average, and 0.5 eV too high on germanium. Barriers for holes were 0.7 eV too high on average, and Al₂O₃'s and HfO₂'s on silicon 0.9 to 2.3 eV too high. Nine of the alloy channels weren't compared, SiGe among them. The channel's gap, which the barrier for electrons subtracts, is unchecked, as are the density, the permittivity and the bonds.", "properties": {}}, "caveats": ["The potential feels no long-range field, and it sets where the ions near the interface end up, and so the interface's dipole. Melting eight pairs again in r²SCAN moved their mean barriers by up to 0.7 eV, and the standard errors leave that out.", "A stack has a gap if r²SCAN gives it over 0.3 eV at its one k-point. The others are averaged in, and the mean is unsound if they are the majority.", "By our own rule, a cell is partly crystallised if its cations' strongest Bragg peak is over half a perfect crystal's. Glassy ones have 0.15 to 0.4 of it, and some lie between.", "The hybrid's gaps of these glasses can miss those of real films by about 2 eV either way. Silica's is 9.9 eV against a measured 8.9 (Afanas'ev and Stesmans, 2000)."], "against_photoemission": "This very pair wasn't compared. In the check's HfO₂ on Si, the insulator's conduction edge over the channel's valence edge is 0.65 eV below the median of 3 series of measurements (whose values span 0.1 eV), and the barrier for holes is 1.12 eV above the median of 6 series of measurements (whose values span 0.6 eV). In the check's Hf₀.₇Si₀.₃O₂ on Si, the insulator's conduction edge over the channel's valence edge is 0.37 eV below the median of 2 series of measurements (whose values span 0.5 eV), and the barrier for holes is 1.20 eV above the median of 2 series of measurements (whose values span 0.6 eV). In the check's Hf₀.₉Si₀.₁O₂ on Si, the insulator's conduction edge over the channel's valence edge is 0.25 eV below one group's measured value, and the barrier for holes is 0.63 eV above one group's measured value. This design may miss by another amount.", "percent_of_stacks_with_a_gap": 90.0, "channel_gap_ev": 1.117, "values": {"electron_barrier_ev": 0.793, "hole_barrier_ev": 3.866, "insulator_gap_ev": 5.776, "density_g_cm3": 7.427, "optical_permittivity": 3.789}, "standard_errors_of_sampling": {"electron_barrier_ev": 0.142, "hole_barrier_ev": 0.136, "insulator_gap_ev": 0.097, "density_g_cm3": 0.153, "optical_permittivity": 0.075}, "standard_deviation_between_stacks_ev": 0.384, "with_the_glass_edges_from": {"r2scan": {"electron_barrier_ev": 0.156, "hole_barrier_ev": 2.725}, "hse06": {"electron_barrier_ev": 0.522, "hole_barrier_ev": 3.445}, "dielectric_dependent_pbe0_at_rest": {"electron_barrier_ev": 0.948, "hole_barrier_ev": 3.977}}, "partly_crystallised_but_counted_with_the_rest": {"stacks": "0 of 10", "cells_of_the_glass": "0 of 6"}, "definitions": "The barrier for holes is the channel's valence edge less the insulator's, and that for electrons is the insulator's conduction edge less the channel's. By our own rule, the glass's valence edge passes over one filled level for every 20 anions, which in oxides usually puts it 0.2 to 0.7 eV under the highest, and with nitrogen can put it further. Its conduction edge passes over up to as many empty levels that are spread over fewer than ten atoms.", "run_times": ["r²SCAN and HSE06 on the channel's crystal in our DFT code (8 atoms): 26 s on 16 vCPUs (Intel Xeon).", "melt, quench and vibrations of the glass with PET-MAD, 6 runs (112 atoms): 1,640 to 2,486 s each on 4 vCPUs (AMD EPYC).", "r²SCAN relaxation of the glass in our DFT code, 6 runs (112 atoms): 163 to 326 s each on 16 vCPUs (AMD EPYC, Intel Xeon).", "levels of the glass in our DFT code, once with HSE06 and twice with dielectric-dependent PBE0, 6 runs (112 atoms): 487 to 642 s each on 16 vCPUs (AMD EPYC).", "melt and quench of the insulator on the channel with PET-MAD, 10 runs (216 atoms): 595 to 1,636 s each on 16 vCPUs (AMD EPYC, Intel Xeon).", "r²SCAN relaxation of the stack in our DFT code, 10 runs (216 atoms): 131 to 555 s each on 16 vCPUs (AMD EPYC, Intel Xeon)."]}